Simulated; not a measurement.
{"formula": "EuZn2Si2O7", "space_group": "Cmcm", "property": "electric field gradients and quadrupole couplings", "method": {"name": "r²SCAN", "program": "dft", "known_error": "In our tests on 74 crystals, none a known magnet or with a U, 83 quadrupole couplings lay typically 10% from the measured ones, but small ones can be far off, and in four salts with nearly degenerate d orbitals Fe's Mössbauer splittings were mostly 1.6 to 3 times too large."}, "notes": ["The gradients are for atoms at rest. Vzz is the tensor's principal value of largest size. A coupling is the size of eQVzz/h, for the isotope's tabulated quadrupole moment Q (Stone, IAEA, INDC(NDS)-0833, 2021). A site's number counts its element's sites in the structure's order.", "Spin–orbit coupling is left out, which can move the gradients at and beside Eu. In our tests it moved some heavy elements' by next to nothing, and Bi's in Bi₂Se₃ by over half.", "We haven't compared a gradient at Eu with measurement, so the known error doesn't cover it.", "The gradients are those of the magnetic state, whose order, uneven filling of the orbitals or slight distortion can give a site a gradient or an asymmetry that the structure's symmetry forbids. Where it makes a site's atoms differ, the largest is given. An NQR line leaves out the hyperfine field of that order, which would split it.", "The remaining notes are on the crystal's structure and ground state.", "r²SCAN can make the volume of a compound of divalent Eu 5% too small.", "r²SCAN can choose the wrong magnetic order in a metal."], "caution": "Some of these results are doubtful; see the notes after them.", "values": {"sites": {"Eu": {"Vzz_1e21_V_per_m2": 18.5, "asymmetry": 0.31, "isotope": "151Eu", "quadrupole_coupling_size_MHz": 403, "highest_NQR_line_MHz": 119}, "Zn": {"Vzz_1e21_V_per_m2": 1.55, "asymmetry": 0.24, "Vzz_axis": "along c", "isotope": "67Zn", "quadrupole_coupling_size_MHz": 4.58, "highest_NQR_line_MHz": 1.36}, "Si": {"Vzz_1e21_V_per_m2": 3.26, "asymmetry": 0.43}, "O1": {"Vzz_1e21_V_per_m2": 6.29, "asymmetry": 0.49, "isotope": "17O", "quadrupole_coupling_size_MHz": 3.89, "highest_NQR_line_MHz": 1.12}, "O2": {"Vzz_1e21_V_per_m2": -5.0, "asymmetry": 0.7, "isotope": "17O", "quadrupole_coupling_size_MHz": 3.09, "highest_NQR_line_MHz": 0.859}, "O3": {"Vzz_1e21_V_per_m2": 5.36, "asymmetry": 0.89, "isotope": "17O", "quadrupole_coupling_size_MHz": 3.32, "highest_NQR_line_MHz": 0.894}}}, "structure": {"cell": {"a": 12.861, "b": 7.814, "c": 6.373}, "sites": [["Eu", "4c", 0, 0.2251, 0.25], ["Zn", "8e", 0.2843, 0, 0], ["Si", "8g", 0.1169, 0.8046, 0.25], ["O", "4c", 0, 0.901, 0.25], ["O", "8g", 0.1971, 0.967, 0.25], ["O", "16h", 0.1246, 0.3041, 0.536]], "relaxed_in": "r²SCAN", "starting_structure": "a guess, made by putting other elements into another crystal's structure, and relaxing or resizing it with learned potentials"}, "ground_state": {"method": "r²SCAN", "program": "dft", "energy_above_hull_meV_per_atom": 11, "magnetic_order": "antiferromagnetic", "kind_of_order_is_decided_in_this_method": false}, "notes_on_the_results": {"notes": ["At Eu, Si, O1, O2 and O3, a coarser mesh of k-points may change the gradient by up to a quarter, or by 0.04 × 10²¹ V/m² where it is small.", "Where the asymmetry is near 1, Vzz's sign and axis say little.", "The remaining notes are on the crystal's structure and ground state.", "The magnetic order is undecided, since the lowest states are too close to rank with confidence.", "r²SCAN puts europium's filled 4f states too high, which often closes a gap. In that functional the crystal's electrons nearly fill whole bands, so the real one may well be a semiconductor."]}, "run_times": {"this_property": ["r²SCAN single point with electric field gradients, 2 runs (24 atoms, spin-polarised): 41 s (288 k-points) and 3.5 min (576 k-points) on 16 vCPUs."]}}